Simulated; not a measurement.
{"formula": "CaY2Au4In", "space_group": "R-3m", "property": "relaxed structure and formation energy", "method": {"name": "r²SCAN", "program": "dft", "known_error": "On alloys and other crystals with few anions or none in our tests, it missed measured formation enthalpies by 0.05 eV per atom and volumes by 1.5% on average. Its competing phases and elements may have used any of our builds. Put on one zero, their energies agreed within 0.13 meV per atom in nine of ten, but about one magnetic run in fifty ended in another state."}, "notes": ["A learned potential took the relaxation's first steps, and DFT finished it. No distortion of lower symmetry was looked for, except any that an order of spins or orbitals brings, so the crystal may be unstable against one.", "The values with spin–orbit coupling rest on a further run, with no atom moved. All the others leave it out.", "The hull is built from a list of measured and predicted phases of these elements, in the same method. Most of those were relaxed by a learned potential and then loosely by DFT, which in a few left the potential's cell as it was.", "In our tests the cohesive energies of 22 transition metals missed by 0.4 eV per atom on average, and a compound carries its elements' errors in proportion.", "The states at the Fermi level are averaged over about 0.1 eV.", "A label such as Au1 counts that element's sites, in the structure's order.", "Our list of phases has no other structure of this formula, so none was compared."], "values": {"formation_energy_eV_per_atom": -0.831, "energy_above_hull_meV_per_atom": 52, "cohesive_energy_eV_per_atom": 4.13, "band_gap_eV": 0.0, "states_at_fermi_level_per_eV_per_atom": 0.43, "unenhanced_sommerfeld_coefficient_mJ_per_K2_per_mol_of_atoms": 1.02, "density_g_per_cm3": 10.56, "volume_Å3_per_atom": 22.02, "magnetic_order": "none", "formation_energy_with_spin_orbit_eV_per_atom": -0.84, "band_gap_with_spin_orbit_eV": 0.0, "states_at_fermi_level_with_spin_orbit_per_eV_per_atom": 0.4, "dimensions_of_bonding": 3, "is_polar": false, "nearest_neighbours_Å": {"Y–Au": 2.98, "Ca–Au": 3.01, "Au–In": 3.08}, "neighbours": {"Ca": "8 Au (2 at 3.01 and 6 at 3.04 Å) and 6 Y at 3.61 Å", "Y": "8 Au at 2.98 to 3.19 Å, 3 In at 3.46 Å and 3 Ca at 3.61 Å", "Au1": "4 Y (3 at 2.98 and 1 at 3.05 Å), 1 Ca at 3.01 Å, 3 In at 3.08 Å and 3 Au at 3.50 Å", "Au2": "3 Ca at 3.04 Å, 4 Y (3 at 3.10 and 1 at 3.19 Å), 1 In at 3.12 Å and 6 Au at 3.50 Å", "In": "8 Au (6 at 3.08 and 2 at 3.12 Å) and 6 Y at 3.46 Å"}, "lowest_mixture_of_other_formulas": [{"formula": "YAu2", "space_group": "I4/mmm", "share_of_atoms": 0.375, "formation_energy_eV_per_atom": -0.919, "structure_is_from": "the Materials Project"}, {"formula": "Ca3Au3In", "space_group": "Pnma", "share_of_atoms": 0.292, "formation_energy_eV_per_atom": -0.821, "structure_is_from": "the Materials Project"}, {"formula": "Y2Au2In", "space_group": "P4/mbm", "share_of_atoms": 0.208, "formation_energy_eV_per_atom": -0.911, "structure_is_from": "the Materials Project"}, {"formula": "YAuIn", "space_group": "P-62m", "share_of_atoms": 0.125, "formation_energy_eV_per_atom": -0.868, "structure_is_from": "the Materials Project"}], "energy_above_that_mixture_meV_per_atom": 52}, "structure": {"cell": {"a": 4.965, "c": 24.755}, "sites": [["Ca", "3a", 0, 0, 0], ["Y", "6c", 0, 0, 0.2449], ["Au", "6c", 0, 0, 0.1217], ["Au", "6c", 0, 0, 0.3739], ["In", "3b", 0, 0, 0.5]], "relaxed_in": "r²SCAN", "before_relaxation": {"source": "a calculated one from the Alexandria database", "space_group": "R-3m", "cell": {"a": 5.011, "c": 24.858}, "sites": [["Ca", "3a", 0, 0, 0], ["Y", "6c", 0, 0, 0.245], ["Au", "6c", 0, 0, 0.1219], ["Au", "6c", 0, 0, 0.3731], ["In", "3b", 0, 0, 0.5]]}}, "notes_on_the_results": {"notes": ["The formation energy is relative to fcc Ca, hcp Y (ferromagnetic in r²SCAN, unlike the real metal; the moments lower that metal by about 40 meV per Y atom), fcc Au and tetragonal In.", "No lower state came from starting with parallel or opposed spins."]}, "run_times": {"relaxation_and_ground_state": ["The learned potential PET-MAD, first guess at the structure, which DFT may not use (8 atoms): 10 s on 4 vCPUs (Intel Xeon).", "r²SCAN single point, 10 runs: from 7 s (8 atoms, 196 k-points, light settings) to 26 s (16 atoms, 98 k-points, spin-polarised, light settings) on 4 vCPUs (AMD EPYC), summing to 2.3 min.", "r²SCAN single point, 2 runs (16 atoms, 128 k-points, spin-polarised, light settings): 21 to 23 s each on 16 vCPUs (AMD EPYC).", "r²SCAN relaxation (8 atoms, 256 k-points, 6 steps): 9 s on 16 vCPUs (AMD EPYC).", "r²SCAN single point with band energies (8 atoms, 256 k-points, bands at 150 k-points): 10 s on 16 vCPUs (AMD EPYC).", "r²SCAN single point with density of states (8 atoms, 108 k-points, 864-point k-mesh for the density of states): 19 s on 4 vCPUs (AMD EPYC).", "r²SCAN+SOC single point with density of states (8 atoms, 108 k-points, 864-point k-mesh for the density of states): 19 s on 16 vCPUs (AMD EPYC).", "Together these used 33 vCPU-minutes."]}}